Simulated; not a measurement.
{"formula": "Ca6Au2N3Cl", "space_group": "P-3m1", "property": "band gap", "method": {"name": "HSE06, without phonons or spin–orbit coupling, but for the values that name the coupling", "program": "dft", "known_error": "In our tests on 150 semiconductors to which it gave 1 to 4 eV, HSE06 missed the measured gap by 0.3 eV on average, and was up to about 1 eV too narrow in ionic ones."}, "notes": ["The change that spin–orbit coupling makes to the gap is from HSE06 made self-consistent with it.", "In our tests on 16 gaps under 4 eV, HSE06 with the coupling was 0.2 eV narrower than measured on average, and it can be 1 eV narrower in an ionic crystal."], "values": {"band_gap_eV": 1.45, "gap_type": "direct", "valence_top_at": "M", "conduction_bottom_at": "M", "least_direct_gap_eV": 1.45, "band_gap_with_spin_orbit_eV": 1.33, "least_direct_gap_with_spin_orbit_eV": 1.33}, "structure": {"cell": {"a": 3.638, "c": 20.683}, "sites": [["Ca", "2c", 0, 0, 0.2812], ["Ca", "2d", "1/3", "2/3", 0.0596], ["Ca", "2d", "1/3", "2/3", 0.5999], ["Au", "2d", "1/3", "2/3", 0.8296], ["N", "1a", 0, 0, 0], ["N", "2d", "1/3", "2/3", 0.3414], ["Cl", "1b", 0, 0, 0.5]], "relaxed_in": "r²SCAN", "starting_structure": "a calculated one, made by putting other elements into a structure from the Materials Project or the Crystallography Open Database and relaxing it with the learned potential PET-OMat"}, "ground_state": {"method": "r²SCAN", "program": "dft", "energy_above_hull_meV_per_atom": 12, "band_gap_eV": 1.04, "band_gap_with_spin_orbit_eV": 0.93, "magnetic_order": "none"}, "run_times": {"this_property": ["HSE06 single point with band energies, 2 runs (12 atoms): 7 s (25 k-points, bands at 1 k-point) and 34 s (144 k-points, bands at 4 k-points) on 16 vCPUs (AMD EPYC).", "HSE06+SOC single point with band energies (12 atoms, 25 k-points, bands at 1 k-point): 47 s on 16 vCPUs (AMD EPYC).", "Together these used 23 vCPU-minutes."]}}